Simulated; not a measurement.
{"formula": "Ag3AuIn3O8", "space_group": "P-1", "property": "electric field gradients and quadrupole couplings", "method": {"name": "r²SCAN", "program": "dft", "known_error": "These runs use the DFT code's usual PAW data, as the ground state did."}, "notes": ["The gradients are for atoms at rest. Vzz is the tensor's principal value of largest size. A coupling is the size of eQVzz/h, for the isotope's tabulated quadrupole moment Q (Stone, IAEA, INDC(NDS)-0833, 2021). A site's number counts its element's sites in the structure's order.", "Spin–orbit coupling is left out, which can move the gradients at and beside Au and In. In our tests it moved some heavy elements' by next to nothing, and Bi's in Bi₂Se₃ by over half.", "The gradients are those of the magnetic state, whose order, uneven filling of the orbitals or slight distortion can give a site a gradient or an asymmetry that the structure's symmetry forbids. Where it makes a site's atoms differ, the largest is given. An NQR line leaves out the hyperfine field of that order, which would split it.", "The remaining notes are on the crystal's structure and ground state.", "The gap of an oxide of Zn, Cd, In or tetravalent Sn in r²SCAN is often half the real one.", "r²SCAN can choose the wrong magnetic order, or give one to a crystal that really has none."], "caution": "Some of these results are doubtful; see the notes after them.", "structure": {"cell": {"a": 6.477, "b": 6.549, "c": 7.147, "alpha": 64.81, "beta": 67.85, "gamma": 60.78}, "sites": [["Ag", "1a", 0, 0, 0], ["Ag", "1c", 0, 0.5, 0], ["Ag", "1d", 0.5, 0, 0], ["Au", "1g", 0, 0.5, 0.5], ["In", "1b", 0, 0, 0.5], ["In", "1f", 0.5, 0, 0.5], ["In", "1h", 0.5, 0.5, 0.5], ["O", "2i", 0.1099, 0.6033, 0.6677], ["O", "2i", 0.1308, 0.0818, 0.681], ["O", "2i", 0.3518, 0.3939, 0.3475], ["O", "2i", 0.3733, 0.89, 0.3285]], "relaxed_in": "r²SCAN", "starting_structure": "a calculated one from the Alexandria database"}, "values": {"sites": {"Ag1": {"Vzz_1e21_V_per_m2": -21.4, "asymmetry": 0.21}, "Ag2": {"Vzz_1e21_V_per_m2": -18.7, "asymmetry": 0.16}, "Ag3": {"Vzz_1e21_V_per_m2": -19.9, "asymmetry": 0.08}, "Au": {"Vzz_1e21_V_per_m2": 5.99, "asymmetry": 0.58, "Vzz_axis": "at 79° to its shortest bond (to O)", "isotope": "197Au", "quadrupole_coupling_size_MHz": 79.2, "highest_NQR_line_MHz": 41.8}, "In1": {"Vzz_1e21_V_per_m2": 9.08, "asymmetry": 0.54, "isotope": "115In", "quadrupole_coupling_size_MHz": 170, "highest_NQR_line_MHz": 27.6}, "In2": {"Vzz_1e21_V_per_m2": 8.89, "asymmetry": 0.4, "isotope": "115In", "quadrupole_coupling_size_MHz": 166, "highest_NQR_line_MHz": 27.3}, "In3": {"Vzz_1e21_V_per_m2": 14.1, "asymmetry": 0.51, "isotope": "115In", "quadrupole_coupling_size_MHz": 263, "highest_NQR_line_MHz": 42.9}, "O1": {"Vzz_1e21_V_per_m2": 9.71, "asymmetry": 0.4, "isotope": "17O", "quadrupole_coupling_size_MHz": 6.01, "highest_NQR_line_MHz": 1.75}, "O2": {"Vzz_1e21_V_per_m2": 3.92, "asymmetry": 0.91, "isotope": "17O", "quadrupole_coupling_size_MHz": 2.43, "highest_NQR_line_MHz": 0.651}, "O3": {"Vzz_1e21_V_per_m2": 12.0, "asymmetry": 0.46, "isotope": "17O", "quadrupole_coupling_size_MHz": 7.42, "highest_NQR_line_MHz": 2.14}, "O4": {"Vzz_1e21_V_per_m2": 3.36, "asymmetry": 0.36, "isotope": "17O", "quadrupole_coupling_size_MHz": 2.08, "highest_NQR_line_MHz": 0.609}}}, "ground_state": {"method": "r²SCAN", "program": "dft", "energy_above_hull_meV_per_atom": 113, "magnetic_order": "antiferromagnetic"}, "notes_on_the_results": {"notes": ["By Löwdin's projections in the DFT code, Au's d orbitals hold 8.84 electrons, and dxy + dx²−y² − (dxz + dyz)/2 − dz² is +0.15, with z along the axis of Vzz. These counts move charge from anions to cations, so they compare only between sites with like neighbours, and to about 0.03 electron. A positive imbalance makes Vzz more positive, but uneven p orbitals, which aren't counted, often outweigh it.", "The gradient at Au is less sure than the known error says. Those of linear gold(I) were 11 to 38% too small, and those of square-planar gold(III) up to 1.9 mm/s off, most of all where the measured one is near zero.", "Where the asymmetry is near 1, Vzz's sign and axis say little.", "The remaining notes are on the crystal's structure and ground state.", "The crystal's relaxation began in space group C2/m with 15 atoms in the primitive cell, and didn't keep that symmetry."]}, "run_times": {"this_property": ["r²SCAN single point with electric field gradients (30 atoms, 200 k-points, spin-polarised): 3.1 min on 16 vCPUs (Intel Xeon).", "r²SCAN single point (30 atoms, 200 k-points, spin-polarised): 3.4 min on 16 vCPUs (AMD EPYC).", "Together these used 1.7 vCPU-hours."]}}